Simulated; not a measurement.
{"formula": "Cs3TlBr4", "space_group": "P2/c", "property": "electric field gradients and quadrupole couplings", "method": {"name": "r²SCAN+rVV10", "program": "dft", "known_error": "In our tests on 74 crystals, 83 quadrupole couplings of various elements lay typically 10% from the measured ones, and within 25% four times in five, though small ones can be far off."}, "notes": ["The gradients are for atoms at rest. Vzz is the tensor's principal value of largest size. A coupling is the size of eQVzz/h, for the isotope's tabulated quadrupole moment Q (Stone, IAEA, INDC(NDS)-0833, 2021). A site's number counts its element's sites in the structure's order.", "Spin–orbit coupling is left out, which can move the gradients at and beside Tl. In our tests it moved some heavy elements' by next to nothing, and Bi's in Bi₂Se₃ by over half.", "We haven't compared a gradient at Tl with measurement, so the known error doesn't cover it.", "The remaining notes are on the crystal's structure and ground state.", "Without spin–orbit coupling, the gap in r²SCAN+rVV10 of a halide of Tl or Pb is typically about 10% too narrow.", "With spin–orbit coupling a gap in r²SCAN+rVV10 is usually too narrow, so it needn't be nearer the real one than the gap without."], "caution": "Some of these results are doubtful; see the notes after them.", "structure": {"cell": {"a": 8.652, "b": 10.013, "c": 8.643, "beta": 109.63}, "sites": [["Cs", "2e", 0, 0.123, 0.25], ["Cs", "2e", 0, 0.6295, 0.25], ["Cs", "2f", 0.5, 0.3729, 0.25], ["Tl", "2f", 0.5, 0.8788, 0.25], ["Br", "4g", 0.2562, 0.3662, 0.5092], ["Br", "4g", 0.27, 0.114, 0.9995]], "relaxed_in": "r²SCAN+rVV10", "starting_structure": "a calculated one from the Alexandria database"}, "values": {"sites": {"Cs1": {"Vzz_1e21_V_per_m2": -3.88, "asymmetry": 0.91, "isotope": "133Cs", "quadrupole_coupling_size_MHz": 0.322, "highest_NQR_line_MHz": 0.063}, "Cs2": {"Vzz_1e21_V_per_m2": -3.84, "asymmetry": 0.13, "isotope": "133Cs", "quadrupole_coupling_size_MHz": 0.318, "highest_NQR_line_MHz": 0.068}, "Cs3": {"Vzz_1e21_V_per_m2": 2.62, "asymmetry": 0.66, "isotope": "133Cs", "quadrupole_coupling_size_MHz": 0.218, "highest_NQR_line_MHz": 0.044}, "Tl": {"Vzz_1e21_V_per_m2": -1.13, "asymmetry": 0.76}, "Br1": {"Vzz_1e21_V_per_m2": 4.01, "asymmetry": 0.03, "Vzz_axis": "along its bonds to Cs and Tl", "isotope": "79Br", "quadrupole_coupling_size_MHz": 29.9, "highest_NQR_line_MHz": 15.0}, "Br2": {"Vzz_1e21_V_per_m2": -4.4, "asymmetry": 0.16, "Vzz_axis": "towards a neighbouring Cs", "isotope": "79Br", "quadrupole_coupling_size_MHz": 32.8, "highest_NQR_line_MHz": 16.5}}}, "ground_state": {"method": "r²SCAN+rVV10", "program": "dft", "energy_above_hull_meV_per_atom": 50, "magnetic_order": "none"}, "notes_on_the_results": {"notes": ["By Löwdin's projections, Br1's p orbital along the axis of Vzz holds 1.80 electrons, and the two across it 1.82 each on average; Br2's p orbital along the axis of Vzz holds 1.82 electrons, and the two across it 1.80 each on average. These counts move charge from anions to cations, so they compare only between sites with like neighbours, and to about 0.03 electron. In our tests an imbalance of under 0.2 electron followed the gradient poorly.", "Where the asymmetry is near 1, Vzz's sign and axis say little."]}, "run_times": {"this_property": ["r²SCAN+rVV10 single point with electric field gradients (16 atoms, 60 k-points): 23 s on 16 vCPUs (Intel Xeon).", "r²SCAN+rVV10 single point (16 atoms, 60 k-points): 25 s on 16 vCPUs (Intel Xeon).", "Together these used 13 vCPU-minutes."]}}